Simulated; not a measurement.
{"formula": "PrCu2Si2", "space_group": "I4/mmm", "property": "plasma frequency and Fermi velocity", "method": {"name": "r²SCAN", "program": "Our DFT code and BoltzTraP2 26.3.1", "known_error": "In our tests on 28 metals, its plasma frequencies missed the measured ones by 13% in the median and were mostly too high, most of all in the magnets Fe and FeSn, at 1.7 and 2.6 times the measured."}, "notes": ["BoltzTraP2 interpolated the bands from 264 irreducible k-points. The sums over the Fermi surface are at 300 K, without spin–orbit coupling. The plasma frequency is Drude's, unscreened. All electrons are taken to have one mean free path λ, which isn't calculated. Correlations that make electrons heavier are left out.", "The remaining notes are on the crystal's structure and ground state.", "Pr is calculated as trivalent, with its 4f electrons held in the core, so their moment and levels are left out. Its PAW file is pslibrary's, regenerated with an added f projector that was set by agreement with VASP."], "caution": "The crystal's structure or ground state is in some doubt; see the notes after the results.", "values": {"plasma_frequency_eV": 5.28, "rms_fermi_velocity_1e5_m_per_s": 8.67, "resistivity_times_mean_free_path_1e-16_ohm_m2": 15.6, "lowest_plasma_frequency_eV": 5.25, "highest_plasma_frequency_eV": 5.33, "resistivity_times_mean_free_path_along_best_axis_1e-16_ohm_m2": 14.4, "resistivity_times_mean_free_path_along_worst_axis_1e-16_ohm_m2": 16.2}, "structure": {"cell": {"a": 4.094, "c": 9.901}, "sites": [["Pr", "2a", 0, 0, 0], ["Cu", "4d", 0, 0.5, 0.25], ["Si", "4e", 0, 0, 0.3777]], "relaxed_in": "r²SCAN", "starting_structure": "a calculated one from the Materials Project"}, "ground_state": {"method": "r²SCAN", "program": "our DFT code", "energy_above_hull_meV_per_atom": 0, "magnetic_order_without_4f_moments": "none"}, "notes_on_the_results": {"notes": ["The plasma frequency is 5.25 eV in the ab plane and 5.33 along c, with a root mean square of 5.28.", "The resistivity times λ is 16.2 × 10⁻¹⁶ Ω m² in the ab plane and 14.4 along c, with a harmonic mean of 15.6.", "The remaining notes are on the crystal's structure and ground state.", "Learned potentials relaxed some other structures of this formula and put them higher, and DFT didn't calculate them, so one may still be lower."]}, "run_times": {"this_property": ["Our DFT code, r²SCAN single point with band energies, 3 runs (5 atoms, 512 k-points): from 8 s (bands at 89 k-points) to 12 s (bands at 264 k-points) on 4 vCPUs (AMD EPYC), summing to 31 s.", "BoltzTraP2, band interpolation and Boltzmann transport, 2 runs (5 atoms, 3 bands): 8 s (264 irreducible k-points) and 11 s (89 irreducible k-points) on 4 vCPUs (Intel Xeon).", "Together these used 3.3 vCPU-minutes."]}}